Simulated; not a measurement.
{"formula": "CsPt(SO4)2", "space_group": "P-1", "property": "refractive index and optical absorption", "method": {"name": "r²SCAN by independent particles, moved to HSE06's gap, without excitons, local fields, phonons or spin–orbit coupling", "program": "dft", "known_error": "We have no test on magnets, and in our tests on 54 other crystals with direct gaps over 1.2 eV, it missed the refractive index measured below the gap by 3% on average."}, "notes": ["Spin–orbit coupling, which is left out, may change the gap and this spectrum.", "The onsets share the error of HSE06's gap. In our one test on a magnet of a 4d or 5d metal HSE06's gap was about 2 eV wider than the measured one, and in 44 magnetic insulators of 3d metals it missed by 0.7 eV on average.", "The remaining notes are on the crystal's structure and ground state.", "With spin–orbit coupling a gap in r²SCAN is usually too narrow, so it needn't be nearer the real one than the gap without.", "The magnetic orders were compared without spin–orbit coupling, which is strong on Pt, and can change which is lowest.", "r²SCAN can choose the wrong magnetic order, or give one to a crystal that really has none."], "caution": "Some of these results are doubtful; see the notes after them.", "values": {"refractive_index_at_long_wavelengths": 1.92, "electronic_permittivity": 3.71, "refractive_index_at_589_nm": 2.34, "refractive_index_at_589_nm_by_polarisation": {"at 54° from a": 1.99, "at 36° from a": 2.56, "at 14° from c": 2.41}, "birefringence_at_long_wavelengths": 0.43, "birefringence_at_589_nm": 0.578, "abbe_number": null, "onset_of_direct_absorption_at_1_per_μm_eV": 1.82, "onset_above_band_gap_eV": 0.09, "onset_of_direct_absorption_at_10_per_μm_eV": 2.07, "direct_absorption_at_589_nm_per_μm": 17, "efficiency_of_an_ideal_solar_cell_0.5_μm_thick_by_direct_absorption_percent": 24.8}, "structure": {"cell": {"a": 4.226, "b": 5.225, "c": 9.146, "alpha": 78.33, "beta": 89.81, "gamma": 76.07}, "sites": [["Cs", "1a", 0, 0, 0], ["Pt", "1g", 0, 0.5, 0.5], ["S", "2i", 0.461, 0.6189, 0.7276], ["O", "2i", 0.2121, 0.7255, 0.5934], ["O", "2i", 0.2454, 0.5805, 0.3218], ["O", "2i", 0.3317, 0.4602, 0.85], ["O", "2i", 0.4439, 0.1499, 0.2423]], "relaxed_in": "r²SCAN", "starting_structure": "a calculated one from the Open Quantum Materials Database"}, "ground_state": {"method": "r²SCAN", "program": "dft", "energy_above_hull_meV_per_atom": 4, "magnetic_order": "antiferromagnetic"}, "notes_on_the_results": {"notes": ["Every transition is moved up by 1.16 eV, which makes the least direct gap 1.82 eV, as in HSE06. The band gap in HSE06 is 1.73 eV, and without phonons nothing is absorbed between the two.", "The transition across r²SCAN's least direct gap is forbidden or nearly so: its Kane energy 2|p|²/m is under 0.01 eV. No transition at that point up to 3.0 eV higher has a mean Kane energy of 1 eV.", "Some polarisation reaches 1 per μm at 1.82 eV, and at 2.77 eV all of them do, a spread of 0.95 eV. The first polarisation lies along a and the last at 32° from b, 85° apart.", "Up to 9 eV, the mean ε₂, smoothed by 0.1 eV, has 7 peaks, of which the lowest in energy and the most prominent are 2.4 at 2.1 eV, 3.4 at 2.6 eV, 3.4 at 5.8 eV and 2.1 at 7.4 eV.", "Light of 589 nm lies above the direct gap, so the index there is the real part of a complex one, which we haven't tested and which can change fast with the wavelength. The mean index rises by 0.0225 from 656 to 486 nm, for an Abbe number of 57.0, which doesn't count, since the crystal absorbs at or near those wavelengths.", "The mean indices, the absorption, its onsets and the efficiency are from n and k averaged over the three principal polarisations, whose permittivities are the eigenvalues of the complex tensor. The electronic permittivity is the mean of those eigenvalues in the static limit, and so needn't be the mean index squared. At 589 nm the three polarisations have indices of 1.68, 2.41 and 2.94, and coefficients 4πk/λ of 0.34, 0.78 and 50 per μm. The principal polarisations aren't all linear here, so their indices differ from those of linear ones, which give the birefringence. The onsets that are given for single polarisations are for linear ones, which needn't be these. Where the polarisations differ much, a real film or powder can be far from their mean, depending on its grains' size and orientation.", "Sunlight (AM1.5G) offers 21.7 mA/cm² above the band gap of 1.73 eV, of which a film 500 nm thick on a mirror, with no reflection at its front, absorbs 18.9 by direct transitions. With only the radiative loss of a perfect absorber with that gap, a film's efficiency would be 24.8%. That is as uncertain as the absorption near the edge.", "The shift exceeds the gap that it corrects, so the strength of the absorption near the edge is uncertain. Where that absorption is strong, the index is uncertain too, even at long wavelengths. In a magnet one shift for all transitions is crude, and those within an ion's own shell, which colour many such crystals, are missing. If p, d or f levels of Pt form a band edge, spin–orbit coupling mixes them, which can brighten a weak or forbidden transition, though not one that parity forbids, and can shrink the spread between polarisations.", "HSE06 can hold up moments and open a false gap in a compound of a 4d or 5d metal that is really a metal, as many ruthenates and molybdates are.", "The remaining notes are on the crystal's structure and ground state.", "Without a U, the gap in r²SCAN of a compound with moments on an open d shell can be several times too narrow."]}, "run_times": {"this_property": ["HSE06 single point with band energies (24 atoms, 20 k-points, bands at 6 k-points, spin-polarised): 45 s on 16 vCPUs (AMD EPYC).", "r²SCAN single point with independent-particle optics (24 atoms, 120 k-points, 176 bands, k·p interpolation between the k-points, spin-polarised): 89 s on 16 vCPUs (AMD EPYC).", "r²SCAN single point with independent-particle optics (24 atoms, 120 k-points, 1 k-point for the optics, 42 empty bands, spin-polarised): 43 s on 16 vCPUs (Intel Xeon).", "Together these used 47 vCPU-minutes."]}}